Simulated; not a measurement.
{"formula": "NaAg3HfSe4", "space_group": "P-43m", "property": "relaxed structure and formation energy", "method": {"name": "r²SCAN+rVV10", "program": "dft"}, "notes": ["A learned potential took the relaxation's first steps, and DFT finished it. No distortion of lower symmetry was looked for, except any that an order of spins or orbitals brings, so the crystal may be unstable against one.", "The values with spin–orbit coupling rest on a further run, with no atom moved. All the others leave it out.", "The hull is built from a list of measured and predicted phases of these elements, in the same method. Most of those were relaxed by a learned potential and then loosely by DFT, which in a few left the potential's cell as it was.", "In our tests the cohesive energies of 22 transition metals missed by 0.4 eV per atom on average, and a compound carries its elements' errors in proportion.", "The formation energy is relative to bcc Na, fcc Ag, hcp Hf and trigonal Se.", "Our list of phases has no other structure of this formula, so none was compared.", "r²SCAN+rVV10 puts Cu's and Ag's filled d levels too high, so such a compound's gap is typically 0.6 to 1.1 eV too narrow, and can close."], "structure": {"cell": {"a": 6.258}, "sites": [["Na", "1a", 0, 0, 0], ["Ag", "3c", 0, 0.5, 0.5], ["Hf", "1b", 0.5, 0.5, 0.5], ["Se", "4e", 0.2659, 0.2659, 0.2659]], "relaxed_in": "r²SCAN+rVV10", "before_relaxation": {"source": "a calculated one from the Open Quantum Materials Database", "space_group": "P-43m", "cell": {"a": 6.326}, "sites": [["Na", "1a", 0, 0, 0], ["Ag", "3c", 0, 0.5, 0.5], ["Hf", "1b", 0.5, 0.5, 0.5], ["Se", "4e", 0.2668, 0.2668, 0.2668]]}}, "values": {"formation_energy_eV_per_atom": -0.759, "energy_above_hull_meV_per_atom": 71, "cohesive_energy_eV_per_atom": 3.88, "band_gap_eV": 1.51, "gap_is_direct": false, "least_direct_gap_eV": 1.93, "density_g_per_cm3": 5.7, "volume_Å3_per_atom": 27.23, "magnetic_order": "none", "formation_energy_with_spin_orbit_eV_per_atom": -0.757, "band_gap_with_spin_orbit_eV": 1.49, "least_direct_gap_with_spin_orbit_eV": 1.92, "dimensions_of_bonding": 3, "is_polar": false, "nearest_neighbours_Å": {"Hf–Se": 2.54, "Ag–Se": 2.66, "Na–Se": 2.88}, "neighbours": {"Na": "4 Se at 2.88 Å [NaSe₄ tetrahedron]", "Ag": "4 Se at 2.66 Å and 2 Hf at 3.13 Å [AgSe₄ tetrahedron, angles 102 to 113°]", "Hf": "4 Se at 2.54 Å and 6 Ag at 3.13 Å [HfSe₄ tetrahedron]", "Se": "1 Hf at 2.54 Å, 3 Ag at 2.66 Å and 1 Na at 2.88 Å"}, "lowest_mixture_of_other_formulas": [{"formula": "Ag2Se", "space_group": "P2_12_12_1", "share_of_atoms": 0.5, "formation_energy_eV_per_atom": -0.125, "structure_is_from": "the Materials Project"}, {"formula": "Na2HfSe3", "space_group": "C2/m", "share_of_atoms": 0.333, "formation_energy_eV_per_atom": -1.529, "structure_is_by_analogy": true}, {"formula": "HfSe2", "space_group": "P-3m1", "share_of_atoms": 0.167, "formation_energy_eV_per_atom": -1.545, "structure_is_from": "the Materials Project"}], "energy_above_that_mixture_meV_per_atom": 71}, "notes_on_the_results": {"notes": ["Through its 4 Se, Na shares corners with 12 Ag and 4 Hf. Through its 4 Se, Ag shares edges with 2 Hf, and corners with 4 Na and 8 Ag (Ag–Se–Ag 113°). Through its 4 Se, Hf shares edges with 6 Ag, and corners with 4 Na.", "The relaxed crystal is itself among the listed phases, one from our own calculations.", "No moments survive from a start with parallel spins.", "The band gap is indirect, from R to Γ. The least direct gap lies at Γ."], "on_the_method": {"known_error": "On compounds with a large volume per atom in our tests, it missed measured formation enthalpies by 0.06 eV per atom and volumes by 1.7% on average. Its competing phases and elements may have used any of our builds. Put on one zero, their energies agreed within 0.13 meV per atom in nine of ten, but about one magnetic run in fifty ended in another state."}}, "run_times": {"relaxation_and_ground_state": ["The learned potential PET-MAD, first guess at the structure, which DFT may not use (9 atoms): 11 s on 4 vCPUs (AMD EPYC).", "r²SCAN+rVV10 single point, 3 runs (9 atoms): from 10 s (256 k-points) to 14 s (54 k-points, spin-polarised) on 4 vCPUs (AMD EPYC), summing to 35 s.", "r²SCAN+rVV10 relaxation (9 atoms, 54 k-points, 5 steps): 18 s on 4 vCPUs (AMD EPYC).", "r²SCAN+rVV10 single point with band energies, 2 runs (9 atoms, 54 k-points): 8 s (bands at 4 k-points) and 13 s (bands at 19 k-points) on 4 vCPUs (AMD EPYC).", "r²SCAN+rVV10+SOC single point with band energies (9 atoms, 32 k-points, bands at 7 k-points): 32 s on 4 vCPUs (AMD EPYC).", "Together these used 7.8 vCPU-minutes."]}}